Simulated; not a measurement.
{"formula": "C13H14Cl2N2Zn", "space_group": "P2_1/m", "property": "orbital make-up of the electronic states", "method": {"name": "r²SCAN+rVV10, with Löwdin's projections of the states", "program": "our DFT code", "known_error": "In our tests on 61 crystals, our DFT code and VASP agreed within 0.05 eV on a centre and 1 point on a share nine times in ten, but another choice of orbitals often changes a share by 10 to 60% of itself, and typically moves a centre by 0.1 eV, or by 0.3 for an early metal's d and 0.7 for a metal's p."}, "notes": ["Our DFT code projects the states on free atoms' orbitals, made orthogonal by Löwdin's method, and our own script averages over energy, so counts and shares are approximate.", "A shell's centre is the mean energy of the middle 80% of its filled states, over all its element's atoms, and its marks are the means around their 10% and 90% points. Its count includes its share of the bonds, so a formally empty shell has one too.", "What a shell has below the lowest energy that is counted, as in the 2s bands of N, O and F, is left out, so its count can be short.", "In our tests against measurement (in arXiv:1505.05245 and arXiv:2007.11150), r²SCAN put the d states of Zn and Cd 1.6 to 3.2 eV too high.", "Energies are from the valence-band top, and states are counted down to −12 eV, or −17 for Zn 3d. A shell may have gaps between its marks, so its centre is a mean and needn't be a level. Weight in a distant band can pull a mark far out, and the centre too.", "The shares of the highest filled and the lowest empty state are means over any states that are degenerate with them. Those within 0.3 eV can differ, since a flatter band nearby can outweigh that state.", "The rest of the states lies in shells that aren't named, such as most elements' outer s, or in no orbital, as between the atoms. Most metals' empty p shells aren't projected on, so their neighbours' counts and shares take in part of that weight.", "The remaining notes are on the crystal's structure and ground state.", "The gap in r²SCAN+rVV10 is typically 20 to 30% too narrow, by our tests."], "values": {"filled_shells": {"N 2p": {"electrons_per_atom": 3.7, "centre_eV": -3.96, "lower_mark_eV": -9.1, "upper_mark_eV": -0.5}, "H 1s": {"electrons_per_atom": 0.7, "centre_eV": -4.72, "lower_mark_eV": -9.3, "upper_mark_eV": -1.8}, "Zn 3d": {"electrons_per_atom": 10.0, "centre_eV": -4.27, "lower_mark_eV": -4.9, "upper_mark_eV": -2.6}, "C 2p": {"electrons_per_atom": 2.9, "centre_eV": -4.1, "lower_mark_eV": -8.8, "upper_mark_eV": -0.6}, "Cl 3p": {"electrons_per_atom": 5.7, "centre_eV": -0.55, "lower_mark_eV": -2.5, "upper_mark_eV": -0.1}}, "shares_within_0.3_eV_of_the_valence_band_top_percent": {"Cl 3p": 70, "C 2p": 17, "N 2p": 6, "Zn 3d": 4, "H 1s": 1, "the rest": 2}, "shares_within_0.3_eV_of_the_conduction_band_bottom_percent": {"C 2p": 67, "N 2p": 24, "H 1s": 2, "Cl 3p": 1, "the rest": 7}, "shares_of_the_highest_filled_state_percent": {"Cl 3p": 54, "C 2p": 41, "N 2p": 2, "Zn 3d": 1, "the rest": 1}, "shares_of_the_lowest_empty_state_percent": {"C 2p": 66, "N 2p": 23, "H 1s": 3, "Cl 3p": 1, "the rest": 7}}, "structure": {"cell": {"a": 5.029, "b": 12.761, "c": 10.31, "beta": 93.26}, "sites": [["N", "4f", 0.2572, 0.1177, 0.2383], ["H", "2e", 0.0278, 0.25, 0.8368], ["H", "2e", 0.8882, 0.25, 0.676], ["H", "4f", 0.032, 0.1454, 0.0681], ["H", "4f", 0.1807, 0.5794, 0.4489], ["H", "4f", 0.2697, 0.0058, 0.9055], ["H", "4f", 0.2883, 0.1546, 0.6037], ["H", "4f", 0.4174, 0.1485, 0.7672], ["H", "4f", 0.4604, 0.079, 0.41], ["Zn", "2e", 0.4751, 0.25, 0.2182], ["C", "2e", 0.0767, 0.25, 0.7347], ["C", "4f", 0.0583, 0.094, 0.1515], ["C", "4f", 0.0694, 0.0555, 0.7251], ["C", "4f", 0.1089, 0.5092, 0.8333], ["C", "4f", 0.1412, 0.5306, 0.3638], ["C", "4f", 0.2341, 0.151, 0.7051], ["C", "4f", 0.2969, 0.056, 0.343], ["Cl", "2e", 0.5574, 0.25, 0.007], ["Cl", "2e", 0.7689, 0.25, 0.3899]], "relaxed_in": "r²SCAN+rVV10", "starting_structure": "a measured one from the Crystallography Open Database"}, "ground_state": {"method": "r²SCAN+rVV10", "program": "our DFT code", "energy_above_hull_meV_per_atom": 150, "magnetic_order": "none"}, "notes_on_the_results": {"notes": ["The remaining notes are on the crystal's structure and ground state.", "Its volume ends 7% smaller than in the measured structure from which it began. The calculation leaves out thermal and zero-point expansion."]}, "run_times": {"this_property": ["Our DFT code, r²SCAN+rVV10 single point with density of states (64 atoms, 45 k-points, 330-point k-mesh for the density of states): 1.7 min on 16 vCPUs (AMD EPYC)."]}}